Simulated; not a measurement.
{"formula": "HfNiRuGa", "space_group": "F-43m", "property": "relaxed structure and formation energy", "method": {"name": "r²SCAN", "program": "dft", "known_error": "On magnetic metals in our tests, it missed measured formation enthalpies by 0.08 eV per atom and volumes by 2% on average. Its competing phases and elements may have used any of our builds. Put on one zero, their energies agreed within 0.13 meV per atom in nine of ten, but about one magnetic run in fifty ended in another state."}, "notes": ["A learned potential took the relaxation's first steps, and DFT finished it. No distortion of lower symmetry was looked for, except any that an order of spins or orbitals brings, so the crystal may be unstable against one.", "The values with spin–orbit coupling rest on a further run, with no atom moved and the spins started along c. All the others leave it out.", "The hull is built from a list of measured and predicted phases of these elements, in the same method. Most of those were relaxed by a learned potential and then loosely by DFT, which in a few left the potential's cell as it was.", "In our tests the cohesive energies of 22 transition metals missed by 0.4 eV per atom on average, and a compound carries its elements' errors in proportion.", "The states at the Fermi level are averaged over about 0.1 eV.", "Our list of phases has no other structure of this formula, so none was compared."], "caution": "Some of these results are doubtful; see the notes after them.", "structure": {"cell": {"a": 6.153}, "sites": [["Hf", "4a", 0, 0, 0], ["Ni", "4c", 0.25, 0.25, 0.25], ["Ru", "4d", 0.75, 0.75, 0.75], ["Ga", "4b", 0.5, 0.5, 0.5]], "relaxed_in": "r²SCAN", "before_relaxation": {"source": "a calculated one from the Open Quantum Materials Database", "space_group": "F-43m", "cell": {"a": 6.195}, "sites": [["Hf", "4a", 0, 0, 0], ["Ni", "4c", 0.25, 0.25, 0.25], ["Ru", "4d", 0.75, 0.75, 0.75], ["Ga", "4b", 0.5, 0.5, 0.5]]}}, "values": {"formation_energy_eV_per_atom": -0.554, "energy_above_hull_meV_per_atom": 86, "cohesive_energy_eV_per_atom": 5.59, "band_gap_eV": 0.0, "states_at_fermi_level_per_eV_per_atom": 0.58, "unenhanced_sommerfeld_coefficient_mJ_per_K2_per_mol_of_atoms": 1.38, "density_g_per_cm3": 11.63, "volume_Å3_per_atom": 14.56, "magnetic_order": "ferromagnetic", "kind_of_order_is_decided_in_this_method": false, "net_moment_μB_per_formula_unit": 0.59, "formation_energy_with_spin_orbit_eV_per_atom": -0.557, "band_gap_with_spin_orbit_eV": 0.0, "states_at_fermi_level_with_spin_orbit_per_eV_per_atom": 0.58, "dimensions_of_bonding": 3, "is_polar": false, "nearest_neighbours_Å": {"Hf–Ni": 2.66, "Hf–Ru": 2.66, "Ni–Ga": 2.66}, "neighbours": {"Hf": "4 Ni at 2.66 Å, 4 Ru at 2.66 Å and 6 Ga at 3.08 Å", "Ni": "4 Hf at 2.66 Å, 4 Ga at 2.66 Å and 6 Ru at 3.08 Å", "Ru": "4 Hf at 2.66 Å, 4 Ga at 2.66 Å and 6 Ni at 3.08 Å", "Ga": "4 Ni at 2.66 Å, 4 Ru at 2.66 Å and 6 Hf at 3.08 Å"}, "lowest_mixture_of_other_formulas": [{"formula": "Hf5Ru6Ga", "space_group": "Immm", "share_of_atoms": 0.5, "formation_energy_eV_per_atom": -0.809, "structure_is_by_analogy": true}, {"formula": "NiGa", "space_group": "P6/mmm", "share_of_atoms": 0.333, "formation_energy_eV_per_atom": -0.402, "structure_is_by_analogy": true}, {"formula": "Ni2HfGa", "space_group": "P6_3/mmc", "share_of_atoms": 0.167, "formation_energy_eV_per_atom": -0.61, "structure_is_from": "Alexandria"}], "energy_above_that_mixture_meV_per_atom": 86}, "notes_on_the_results": {"notes": ["The formation energy is relative to hcp Hf, ferromagnetic fcc Ni, hcp Ru and α-Ga.", "The NiGa in the mixture lies 41 meV per atom below a measured form, which is in space group Pm-3m (COD 1523760).", "The Ni₂HfGa in the mixture lies 56 meV per atom below a measured form, which is in space group Fm-3m (COD 1523077).", "The magnetic order is undecided, since the lowest states are too close to rank with confidence. DFT often gives a metal weak moments that the real one lacks, so this one's may not be real."]}, "run_times": {"relaxation_and_ground_state": ["The learned potential PET-OMat, first guess at the structure, which DFT may not use (4 atoms): 8 s on 4 vCPUs (AMD EPYC).", "r²SCAN single point, 5 runs: from 7 s (4 atoms, 6×6×6 k-mesh, spin-polarised) to 32 s (8 atoms, 256 k-points, spin-polarised, light settings) on 4 vCPUs (Intel Xeon), summing to 70 s.", "r²SCAN relaxation, 3 runs (4 atoms, 4 steps): from 16 s (9×9×9 k-mesh, spin-polarised) to 38 s (15×15×15 k-mesh) on 4 vCPUs (Intel Xeon), summing to 70 s.", "r²SCAN relaxation (4 atoms, 15×15×15 k-mesh, spin-polarised, 3 steps): 13 s on 16 vCPUs (Intel Xeon).", "r²SCAN single point, 3 runs (8 atoms, 256 k-points, spin-polarised, light settings): 53 s to 3.3 min each on 4 vCPUs (Intel Xeon), summing to 7.0 min.", "r²SCAN single point with band energies (4 atoms, 15×15×15 k-mesh, bands at 132 k-points, spin-polarised): 40 s on 4 vCPUs (Intel Xeon).", "r²SCAN single point with density of states (4 atoms, 13×13×13 k-mesh, spin-polarised): 25 s on 4 vCPUs (Intel Xeon).", "r²SCAN+SOC single point with density of states (4 atoms, 13×13×13 k-mesh): 34 s on 16 vCPUs (Intel Xeon).", "Together these used 55 vCPU-minutes."]}}